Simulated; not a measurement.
{"formula": "LaInWO6", "space_group": "P-31c", "property": "relaxed structure and formation energy", "method": {"name": "r²SCAN", "program": "dft", "known_error": "On oxides and halides in our tests, it missed measured formation enthalpies by 0.07 eV per atom and volumes by 1% on average. Its competing phases and elements may have used one too. Put on one zero, their energies agreed within 0.13 meV per atom in nine of ten, but about one magnetic run in fifty ended in another state."}, "notes": ["A learned potential took the relaxation's first steps, and DFT finished it. No distortion of lower symmetry was looked for, except any that an order of spins or orbitals brings, so the crystal may be unstable against one.", "The values with spin–orbit coupling rest on a further run, with no atom moved. All the others leave it out.", "The hull is built from a list of measured and predicted phases of these elements, in the same method. Most of those were relaxed by a learned potential and then loosely by DFT, which in a few left the potential's cell as it was.", "In our tests the cohesive energies of 22 transition metals missed by 0.4 eV per atom on average, and a compound carries its elements' errors in proportion.", "Our list of phases has no other structure of this formula, so none was compared.", "In a wide-gap oxide of Ti, V, Nb, Ta, Mo or W, the gap in r²SCAN is typically 0 to 15% below the measured edge of absorption, by our tests."], "structure": {"cell": {"a": 5.408, "c": 10.158}, "sites": [["La", "2b", 0, 0, 0], ["In", "2c", "1/3", "2/3", 0.25], ["W", "2d", "2/3", "1/3", 0.25], ["O", "12i", 0.0318, 0.3835, 0.6419]], "relaxed_in": "r²SCAN", "before_relaxation": {"source": "a calculated one from the Alexandria database", "space_group": "P-31c", "cell": {"a": 5.476, "c": 10.235}, "sites": [["La", "2b", 0, 0, 0], ["In", "2c", "1/3", "2/3", 0.25], ["W", "2d", "2/3", "1/3", 0.25], ["O", "12i", 0.0312, 0.3795, 0.6411]]}}, "values": {"formation_energy_eV_per_atom": -2.61, "energy_above_hull_meV_per_atom": 97, "cohesive_energy_eV_per_atom": 6.09, "band_gap_eV": 3.14, "gap_is_direct": false, "least_direct_gap_eV": 3.21, "density_g_per_cm3": 6.89, "volume_Å3_per_atom": 14.29, "magnetic_order": "none", "formation_energy_with_spin_orbit_eV_per_atom": -2.604, "band_gap_with_spin_orbit_eV": 3.09, "least_direct_gap_with_spin_orbit_eV": 3.15, "dimensions_of_bonding": 3, "is_polar": false, "nearest_neighbours_Å": {"W–O": 1.93, "In–O": 2.15, "La–O": 2.46}, "neighbours": {"La": "6 O at 2.46 Å [LaO₆ octahedron]", "In": "6 O at 2.15 Å [InO₆ octahedron, angles 75 to 96°]", "W": "6 O at 1.93 Å [WO₆ octahedron, angles 86 to 93°]", "O": "1 W at 1.93 Å, 1 In at 2.15 Å (W–O–In 100°) and 1 La at 2.46 Å"}, "shortest_distances_of_other_pairs_Å": {"In–W": 3.12}, "lowest_mixture_of_other_formulas": [{"formula": "La2W2O9", "space_group": "P2_1/c", "share_of_atoms": 0.722, "formation_energy_eV_per_atom": -3.036, "structure_is_by_analogy": true}, {"formula": "In2O3", "space_group": "Ia-3", "share_of_atoms": 0.278, "formation_energy_eV_per_atom": -1.851, "structure_is_from": "the Materials Project"}], "energy_above_that_mixture_meV_per_atom": 97}, "notes_on_the_results": {"notes": ["Through its 6 O, La shares corners with 6 In and 6 W. Through its 6 O, In shares edges with 3 W, and corners with 6 La. Through its 6 O, W shares edges with 3 In, and corners with 6 La.", "The formation energy is relative to double hcp La, tetragonal In, bcc W and O₂ molecules.", "The La₂W₂O₉ in the mixture lies 4 meV per atom below a measured form, which is in space group P-1 (COD 1507758).", "No moments survive from a start with parallel spins.", "The band gap is indirect, from a point near k = (0.34, 0.31, 0.48) to Γ. The least direct gap lies at Γ. Here k is in the reciprocal axes of the conventional cell."]}, "run_times": {"relaxation_and_ground_state": ["The learned potential PET-MAD, first guess at the structure, which DFT may not use (18 atoms): 14 s on 4 vCPUs (AMD EPYC).", "r²SCAN single point, 3 runs (18 atoms): from 9 s (32 k-points) to 16 s (196 k-points) on 4 vCPUs (AMD EPYC), summing to 39 s.", "r²SCAN relaxation (18 atoms, 48 k-points, 5 steps): 17 s on 4 vCPUs (AMD EPYC).", "r²SCAN single point with band energies, 3 runs (18 atoms, 48 k-points): from 17 s (bands at 36 k-points) to 20 s (bands at 21 k-points) on 4 vCPUs (AMD EPYC), summing to 54 s.", "r²SCAN+SOC single point with band energies (18 atoms, 32 k-points, bands at 9 k-points): 17 s on 16 vCPUs (AMD EPYC).", "Together these used 13 vCPU-minutes."]}}